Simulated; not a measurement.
{"formula": "BaCuAg", "space_group": "I-4m2", "property": "relaxed structure and formation energy", "method": {"name": "r²SCAN", "program": "dft", "known_error": "On alloys and other crystals with few anions or none in our tests, it missed measured formation enthalpies by 0.05 eV per atom and volumes by 1.5% on average. Its competing phases and elements may have used any of our builds. Put on one zero, their energies agreed within 0.13 meV per atom in nine of ten, but about one magnetic run in fifty ended in another state."}, "notes": ["A learned potential took the relaxation's first steps, and DFT finished it. No distortion of lower symmetry was looked for, except any that an order of spins or orbitals brings, so the crystal may be unstable against one.", "The hull is built from a list of measured and predicted phases of these elements, in the same method. Most of those were relaxed by a learned potential and then loosely by DFT, which in a few left the potential's cell as it was.", "In our tests the cohesive energies of 22 transition metals missed by 0.4 eV per atom on average, and a compound carries its elements' errors in proportion.", "The states at the Fermi level are averaged over about 0.1 eV.", "A label such as Ba1 counts that element's sites, in the structure's order.", "The formation energy is relative to bcc Ba, fcc Cu and fcc Ag.", "Our list of phases has no other structure of this formula, so none was compared."], "structure": {"cell": {"a": 4.52, "c": 16.046}, "sites": [["Ba", "2a", 0, 0, 0], ["Ba", "2c", 0, 0.5, 0.25], ["Cu", "4e", 0, 0, 0.4242], ["Ag", "4f", 0, 0.5, 0.6622]], "relaxed_in": "r²SCAN", "before_relaxation": {"source": "a calculated one from the Alexandria database", "space_group": "I-4m2", "cell": {"a": 4.578, "c": 16.215}, "sites": [["Ba", "2a", 0, 0, 0], ["Ba", "2c", 0, 0.5, 0.25], ["Cu", "4e", 0, 0, 0.4238], ["Ag", "4f", 0, 0.5, 0.6621]]}}, "values": {"formation_energy_eV_per_atom": -0.124, "energy_above_hull_meV_per_atom": 54, "cohesive_energy_eV_per_atom": 3.06, "band_gap_eV": 0.0, "states_at_fermi_level_per_eV_per_atom": 0.48, "unenhanced_sommerfeld_coefficient_mJ_per_K2_per_mol_of_atoms": 1.13, "density_g_per_cm3": 6.26, "volume_Å3_per_atom": 27.32, "magnetic_order": "none", "dimensions_of_bonding": 3, "is_polar": false, "nearest_neighbours_Å": {"Cu–Cu": 2.43, "Cu–Ag": 2.65, "Ba–Cu": 3.42, "Ba–Ag": 3.45}, "neighbours": {"Ba1": "8 Cu at 3.42 Å and 4 Ag at 3.45 Å", "Ba2": "8 Ag at 3.49 Å and 4 Cu at 3.60 Å", "Cu": "1 Cu at 2.43 Å, 2 Ag at 2.65 Å and 6 Ba (4 at 3.42 and 2 at 3.60 Å)", "Ag": "2 Cu at 2.65 Å, 1 Ag at 2.82 Å and 6 Ba (2 at 3.45 and 4 at 3.49 Å)"}, "lowest_mixture_of_other_formulas": [{"formula": "BaAg", "space_group": "Pnma", "share_of_atoms": 0.667, "formation_energy_eV_per_atom": -0.267, "structure_is_from": "the Materials Project"}, {"formula": "Cu", "share_of_atoms": 0.333}], "energy_above_that_mixture_meV_per_atom": 54}, "notes_on_the_results": {"notes": ["No lower state came from starting with parallel or opposed spins."]}, "run_times": {"relaxation_and_ground_state": ["The learned potential PET-MAD, first guess at the structure, which DFT may not use (6 atoms): 10 s on 4 vCPUs (AMD EPYC).", "r²SCAN single point, 9 runs (6 atoms): from 7 s (256 k-points, light settings) to 18 s (243 k-points, spin-polarised, light settings) on 4 vCPUs (Intel Xeon), summing to 1.8 min.", "r²SCAN single point, 4 runs (12 atoms, spin-polarised, light settings): from 12 s (144 k-points) to 24 s (128 k-points) on 16 vCPUs, summing to 73 s.", "r²SCAN relaxation (6 atoms, 243 k-points, 4 steps): 23 s on 4 vCPUs (Intel Xeon).", "r²SCAN single point with band energies (6 atoms, 288 k-points, bands at 157 k-points): 18 s on 4 vCPUs (Intel Xeon).", "Together these used 30 vCPU-minutes."]}}